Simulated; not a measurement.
{"formula": "CaFeO3", "space_group": "Pnma", "property": "Bader charges", "method": {"name": "r²SCAN+U (U = 2.5 eV on Fe), with Bader's analysis of the density", "program": "our DFT code", "known_error": "In our tests on over 100 crystals, our DFT code's and VASP's mean charges of an element differed by 0.01 e in the median, and by about 0.3 e at most, in perchlorates, where our DFT code's match a calculation with all the electrons."}, "notes": ["A Bader charge is not an oxidation state: in a salt it's usually smaller, and in an alloy it also counts how the atoms share the space.", "Our own script averages the atoms' charges, and gives any maximum of the density on a bond between two like atoms of a non-metal or metalloid to those atoms.", "Electrons between the atoms, as in an electride, count as an atom's unless the density has a maximum there.", "The remaining notes are on the crystal's structure and ground state.", "The measured crystal that matches it was made under high pressure, and may be only metastable at normal pressure.", "r²SCAN+U can choose the wrong magnetic order, or give one to a crystal that really has none."], "caution": "The crystal's structure or ground state is in some doubt; see the notes after the results.", "structure": {"cell": {"a": 5.363, "b": 7.522, "c": 5.313}, "sites": [["Ca", "4c", 0.0399, 0.25, 0.4922], ["Fe", "4a", 0, 0, 0], ["O", "4c", 0.4864, 0.25, 0.5696], ["O", "8d", 0.2129, 0.5365, 0.7128]], "relaxed_in": "r²SCAN+U (U = 2.5 eV on Fe)", "starting_structure": "a measured one from the Crystallography Open Database"}, "values": {"mean_charges_e": {"Ca": 1.61, "Fe": 1.97, "O": -1.19}, "mean_basin_volumes_Å3": {"Ca": 11.1, "Fe": 6.7, "O": 11.9}}, "ground_state": {"method": "r²SCAN+U", "program": "our DFT code", "energy_above_hull_meV_per_atom": 0, "magnetic_order": "ferromagnetic"}, "notes_on_the_results": {"notes": ["The remaining notes are on the crystal's structure and ground state.", "The crystal comes out as a metal with its U, which suits insulators: a U favours moments, and an order of charges or orbitals that would open a gap can be missed."]}, "run_times": {"this_property": ["Our DFT code, r²SCAN+U single point with Bader charges (20 atoms, 400 k-points, spin-polarised): 53 s on 16 vCPUs (AMD EPYC)."]}}